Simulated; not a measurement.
{"formula": "GeSbS", "space_group": "C2/m", "property": "Seebeck coefficient against doping and temperature", "of": {"carriers": "electrons"}, "method": {"name": "Boltzmann equation at a constant relaxation time, on HSE06's bands with spin–orbit coupling, as our own script fitted them to its levels and r²SCAN's", "program": "The DFT code and BoltzTraP2 26.3.1", "known_error": "In our tests on five undoped semimetals at 300 K, it had the wrong sign in two, and missed the measured coefficients by 8 to 79 μV/K, while it gave another, Fe₂VAl, a false gap of about 1 eV. In later tests with the DFT code on ScAs and WSi₂, whose bands overlap by over 1 eV, it had the right signs, and missed their small coefficients by up to 7 μV/K. Our only test on a doped crystal whose bands overlap by over 0.1 eV in r²SCAN was Cu₃SbSe₄, which is really a semiconductor, and there it missed measured coefficients by up to 370 μV/K."}, "notes": ["Each mass is that of one parabolic band with as many electrons and the same conductivity or Seebeck coefficient. Those are of the electrons alone, and count the undoped crystal's own among them.", "While one sign of carrier conducts, the coefficient depends on how the relaxation time changes with energy, and not on its length. The second set of values has scattering in proportion to the density of states, which in doped crystals missed measurements by more, nearly always falling short, and sometimes had the wrong sign. Among undoped semimetals it had the measured sign in CoSi, NbP, NbAs, TaAs and ScAs, but on r²SCAN's bands not in Fe₂VAl.", "Doping only moves the Fermi level in the static crystal's bands, which is crude at 10²¹ per cm³. Phonon drag and polarons are left out, and whether the crystal can be so doped or so heated isn't calculated."], "caution": "Some of these results are doubtful; see the notes after them.", "structure": {"cell": {"a": 14.663, "b": 3.292, "c": 7.068, "beta": 114.19}, "sites": [["Ge", "4i", 0.0715, 0, 0.3631], ["Sb", "4i", 0.1288, 0, 0.7751], ["S", "4i", 0.3646, 0, 0.7583]], "relaxed_in": "r²SCAN+rVV10", "starting_structure": "a calculated one from the Alexandria database"}, "values": {"seebeck_coefficient_microvolt_per_K": null}, "ground_state": {"method": "r²SCAN+rVV10", "program": "dft", "energy_above_hull_meV_per_atom": 68, "magnetic_order": "none"}, "notes_on_the_results": {"notes": ["The interpolation misses further points by about 21 meV and puts a band edge 60 meV beyond every calculated level, which is more than our check allows. So the figures are only a guide, and aren't counted as this crystal's values.", "The bands are r²SCAN's, corrected by a fit to HSE06's own levels at 78 k-points. Near the edges the fit misses a point that is left out of it by about 8 meV, on average.", "The bands have an overlap of 3.64 eV, against an overlap of 3.11 eV in r²SCAN with spin–orbit coupling. A narrow gap or an overlap can change much with the method, and these results with it.", "Within 0.3 eV of their bottom, the conduction bands have minima at a point near k = (0.99, 0.38, 0) (2 valleys). Here k is in the reciprocal axes of the conventional cell. Valleys with a barrier of under 15 meV between them count as one.", "BoltzTraP2 interpolated the bands from 612 k-points that symmetry leaves distinct, and misses further points in and around the overlap by about 21 meV.", "If the real crystal has a gap, even HSE06 may leave it too narrow or closed, since the structure was relaxed without one, which can move the bonds that set it.", "The undoped crystal's own electrons and holes change the coefficient by 10 μV/K or more up to 10²¹ per cm³ at 300 K, up to 10²¹ at 600 K and up to 10²¹ at 900 K, and the second set's often at heavier doping and lower temperature too. Those values hang on the overlap, and on giving electrons and holes the same relaxation time.", "The undoped values hang on the overlap, and the coefficient above all on the assumption that electrons and holes have the same relaxation time.", "The values without an axis are for grains of all orientations side by side. In so low a symmetry the axes are the conductivity's principal ones, which are found anew at each doping and temperature. It can conduct under 5% as well along the second and along the third as it does at best, so the coefficient there is of little use, and a few carriers of the other sign can set it.", "The highest power factor is sought among the dopings of 10¹⁷ to 10²¹ per cm³ that give the coefficient the carriers' own sign, and leave the Fermi level within 0.5 eV of the overlap. At 900 K it is still rising at one of those limits. At 300, 600 and 900 K its coefficient is under 100 μV/K in size, so the carriers' own conduction of heat would leave a poor thermoelectric."]}, "run_times": {"this_property": ["r²SCAN single point, 2 runs (6 atoms): 6 s (64 k-points) and 17 s (648 k-points) on 4 vCPUs (AMD EPYC).", "r²SCAN single point with band energies (6 atoms, 288 k-points, bands at 424 k-points): 15 s on 16 vCPUs (AMD EPYC).", "r²SCAN+SOC single point with band energies, 8 runs (6 atoms, 405 k-points): from 15 s (bands at 133 k-points) to 39 s (bands at 143 k-points) on 16 vCPUs, summing to 3.8 min.", "Gaussian-process model of a hybrid's correction to the bands, 4 runs: 1 s each on 4 vCPUs (Intel Xeon), summing to 4 s.", "HSE06+SOC single point with band energies, 3 runs (6 atoms, 36 k-points, light settings): from 75 s (bands at 20 k-points) to 78 s (bands at 25 k-points) on 16 vCPUs (Intel Xeon), summing to 3.8 min.", "BoltzTraP2, band interpolation and Boltzmann transport (6 atoms, 11 bands, 612 irreducible k-points): 9 s on 4 vCPUs (Intel Xeon).", "BoltzTraP2, band interpolation and search for valleys (6 atoms, 11 bands, 612 irreducible k-points): 6 s on 4 vCPUs (Intel Xeon).", "Together these used 2.1 vCPU-hours."]}}